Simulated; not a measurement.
{"formula": "CaSiO3", "space_group": "P-1", "property": "vacancy", "of": {"defect": "O vacancy", "site": ["O", "2i", 0.2454, 0.9011, 0.6133], "charge": 0}, "method": {"name": "r²SCAN supercell, relaxed in a fixed cell", "program": "dft", "known_error": "In 25 pure metals the vacancy's energy was 0.3 eV from the measured one on average and up to 1.1 eV off, and O's in twelve oxides 0.8 eV and up to 1.9; no alloy or metallic compound was checked, and of magnetic compounds only two oxides, whose O vacancies were 0.3 and 0.9 eV too high."}, "notes": ["It is in a supercell of 90 atoms that repeats every 10.5 Å.", "In the compound the chemical potential of O is at most its element's, and wherever it is lower, the vacancy costs less by as much.", "Only the neutral defect was calculated, though in a crystal with a gap a charged one may cost less.", "An element's sites are numbered in the order in which the structure lists them.", "The remaining notes are on the crystal's structure and ground state.", "A real form can lie above another if it is made at high pressure or temperature. DFT can also misrank two forms, as r²SCAN puts rutile above anatase, and hcp Co above bcc.", "The gap in r²SCAN is typically 20 to 30% too narrow, by our tests."], "structure": {"cell": {"a": 6.654, "b": 6.696, "c": 9.274, "alpha": 69.76, "beta": 83.46, "gamma": 75.98}, "sites": [["Ca", "2i", 0.074, 0.4217, 0.3353], ["Ca", "2i", 0.2378, 0.2553, 0.0006], ["Ca", "2i", 0.4098, 0.768, 0.3525], ["Si", "2i", 0.0432, 0.0218, 0.6986], ["Si", "2i", 0.2704, 0.7737, 0.9844], ["Si", "2i", 0.3929, 0.6609, 0.7063], ["O", "2i", 0.0428, 0.7306, 0.4037], ["O", "2i", 0.1282, 0.6002, 0.0602], ["O", "2i", 0.1367, 0.0044, 0.8627], ["O", "2i", 0.1394, 0.1107, 0.2641], ["O", "2i", 0.2454, 0.9011, 0.6133], ["O", "2i", 0.2677, 0.471, 0.7432], ["O", "2i", 0.3858, 0.8434, 0.0947], ["O", "2i", 0.4124, 0.3836, 0.4058], ["O", "2i", 0.4537, 0.6899, 0.8648]], "relaxed_in": "r²SCAN", "starting_structure": "a measured one from the Crystallography Open Database"}, "values": {"formation_energy_with_its_atom_put_in_its_element_eV": 5.84, "the_same_with_no_atom_moved_eV": 6.47, "element_as": "O₂ molecules", "change_of_net_moment_muB": 0.0}, "ground_state": {"method": "r²SCAN", "program": "dft", "energy_above_hull_meV_per_atom": 14, "magnetic_order": "none"}, "notes_on_the_results": {"notes": ["Of the sites that DFT relaxed, the cheapest is O5.", "Relaxing moves the nearest atoms: 2 Si by 0.18 Å inwards on average. The only distance that shortens by 0.4 Å or more, to under 3.6 Å, is Si–Si, from 2.91 to 2.47 Å.", "The crystal's gap in r²SCAN is 5.55 eV, and the vacancy leaves 2.0 electrons in it, about 0.8 eV above the valence band.", "A learned potential (PET-OMat) gave DFT its first guesses, and found no other low minimum by pushing the atoms around this vacancy. From the undistorted crystal, DFT reached the same energy. Also relaxed: O9, 0.03 eV higher (its largest move is O's 0.33 Å, its shortest new contact is Si–Si at 2.48 Å and its highest filled level lies about 0.9 eV above the valence band); O7, 0.07 eV higher (its largest move is Si's 0.19 Å and its highest filled level lies about 2.0 eV above the valence band); O6, 0.13 eV higher (its largest move is Si's 0.23 Å and its highest filled level lies about 2.0 eV above the valence band); O2, 0.15 eV higher; O3, 0.16 eV higher; O8, 0.20 eV higher; O1, 0.23 eV higher; O4, 0.32 eV higher.", "The remaining notes are on the crystal's structure and ground state.", "The crystal lies 14 meV per atom above another structure of this formula, a measured one (COD 9005777) in space group P-1 too but with its atoms arranged differently."]}, "run_times": {"this_property": ["The learned potential PET-OMat, relaxations of a supercell with a vacancy (89 atoms, 9 defect positions): 3.8 min on 16 vCPUs (AMD EPYC).", "r²SCAN relaxation in a fixed cell, 12 runs (8 k-points): from 31 s (89 atoms, 5 steps) to 56 s (89 atoms, 8 steps) on 16 vCPUs (AMD EPYC), summing to 8.2 min.", "r²SCAN single point, 37 runs: from 9 s (30 atoms, 54 k-points) to 1.7 min (89 atoms, 8 k-points, spin-polarised) on 16 vCPUs, summing to 26 min.", "r²SCAN single point (30 atoms, 24 k-points): 17 s on 4 vCPUs (Intel Xeon).", "Together these used 10 vCPU-hours.", "Its runs, timed or not, include those on the perfect crystal, but not any shared ones behind its element's energy."]}}